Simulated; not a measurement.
{"formula": "Tl3UCl7", "space_group": "P1", "property": "electric field gradients and quadrupole couplings", "method": {"name": "r²SCAN+U (U = 1 eV on uranium)", "program": "dft", "known_error": "In our tests on 74 crystals, none a known magnet or with a U, 83 quadrupole couplings lay typically 10% from the measured ones, but small ones can be far off, and in four salts with nearly degenerate d orbitals Fe's Mössbauer splittings were mostly 1.6 to 3 times too large."}, "notes": ["The gradients are for atoms at rest. Vzz is the tensor's principal value of largest size. A coupling is the size of eQVzz/h, for the isotope's tabulated quadrupole moment Q (Stone, IAEA, INDC(NDS)-0833, 2021). A site's number counts its element's sites in the structure's order.", "Spin–orbit coupling is left out, which can move the gradients at and beside Tl and U. In our tests it moved some heavy elements' by next to nothing, and Bi's in Bi₂Se₃ by over half.", "We haven't compared a gradient at Tl1, Tl2 and Tl3 with measurement, so the known error doesn't cover it.", "The gradients are those of the magnetic state, whose order, uneven filling of the orbitals or slight distortion can give a site a gradient or an asymmetry that the structure's symmetry forbids. Where it makes a site's atoms differ, the largest is given. An NQR line leaves out the hyperfine field of that order, which would split it.", "The remaining notes are on the crystal's structure and ground state.", "The ground state's moments on uranium are the spins alone, without the orbital moments that spin–orbit coupling brings. The real moments on uranium, and their order, may be quite different, or they may vanish.", "In our tests on UO₂, CeO₂ and CeF₃, the gap in r²SCAN+U was about 1 to 3 eV too narrow (against the measured gaps in Chen and Kaltsoyannis, J. Phys. Chem. C 126, 11426, 2022; Lukens et al., Chemical Science, 2023; and Itoh et al., Journal of Luminescence, 2009).", "With spin–orbit coupling a gap in r²SCAN+U is usually too narrow, so it needn't be nearer the real one than the gap without.", "r²SCAN+U can choose the wrong magnetic order, or give one to a crystal that really has none."], "caution": "Some of these results are doubtful; see the notes after them.", "values": {"sites": {"Tl1": {"Vzz_1e21_V_per_m2": -4.16, "asymmetry": 0.33}, "Tl2": {"Vzz_1e21_V_per_m2": -7.91, "asymmetry": 0.43}, "Tl3": {"Vzz_1e21_V_per_m2": -6.95, "asymmetry": 0.59}, "U": {"Vzz_1e21_V_per_m2": null}, "Cl1": {"Vzz_1e21_V_per_m2": 4.38, "asymmetry": 0.93, "Vzz_axis": "towards a neighbouring U", "isotope": "35Cl", "quadrupole_coupling_size_MHz": 8.66, "highest_NQR_line_MHz": 4.91}, "Cl2": {"Vzz_1e21_V_per_m2": 4.16, "asymmetry": 0.97, "Vzz_axis": "towards a neighbouring U", "isotope": "35Cl", "quadrupole_coupling_size_MHz": 8.22, "highest_NQR_line_MHz": 4.71}, "Cl3": {"Vzz_1e21_V_per_m2": 5.15, "asymmetry": 0.81, "Vzz_axis": "towards a neighbouring U", "isotope": "35Cl", "quadrupole_coupling_size_MHz": 10.2, "highest_NQR_line_MHz": 5.61}, "Cl4": {"Vzz_1e21_V_per_m2": 4.59, "asymmetry": 0.69, "Vzz_axis": "towards a neighbouring U", "isotope": "35Cl", "quadrupole_coupling_size_MHz": 9.07, "highest_NQR_line_MHz": 4.88}, "Cl5": {"Vzz_1e21_V_per_m2": 4.88, "asymmetry": 0.82, "Vzz_axis": "towards a neighbouring U", "isotope": "35Cl", "quadrupole_coupling_size_MHz": 9.65, "highest_NQR_line_MHz": 5.34}, "Cl6": {"Vzz_1e21_V_per_m2": -5.06, "asymmetry": 0.98, "isotope": "35Cl", "quadrupole_coupling_size_MHz": 10.0, "highest_NQR_line_MHz": 5.75}, "Cl7": {"Vzz_1e21_V_per_m2": 5.61, "asymmetry": 0.12, "Vzz_axis": "towards a neighbouring U", "isotope": "35Cl", "quadrupole_coupling_size_MHz": 11.1, "highest_NQR_line_MHz": 5.55}}}, "structure": {"cell": {"a": 7.229, "b": 7.236, "c": 8.265, "alpha": 110.21, "beta": 112.94, "gamma": 97.58}, "sites": [["Tl", "1a", 0, 0, 0], ["Tl", "1a", 0.1228, 0.7182, 0.4065], ["Tl", "1a", 0.7077, 0.273, 0.4064], ["U", "1a", 0.4176, 0.44, 0.8517], ["Cl", "1a", 0.051, 0.1132, 0.6819], ["Cl", "1a", 0.1335, 0.6357, 0.7722], ["Cl", "1a", 0.3561, 0.4394, 0.1513], ["Cl", "1a", 0.3659, 0.1347, 0.4916], ["Cl", "1a", 0.5705, 0.6361, 0.6824], ["Cl", "1a", 0.7008, 0.8063, 0.1549], ["Cl", "1a", 0.727, 0.2924, 0.9891]], "relaxed_in": "r²SCAN+U (U = 1 eV on uranium)", "starting_structure": "a calculated one from the Alexandria database"}, "ground_state": {"method": "r²SCAN+U", "program": "dft", "energy_above_hull_meV_per_atom": 21, "magnetic_order": "ferromagnetic", "kind_of_order_is_decided_in_this_method": false}, "notes_on_the_results": {"notes": ["In 10²¹ V/m², Vzz comes out as −8.57 (asymmetry 0.28) at U. That isn't given as a value, since the f shell may be partly filled, and this calculation can't be relied on for which of its orbitals are filled.", "By Löwdin's projections, Cl3's p orbital along the axis of Vzz holds 1.72 electrons, and the two across it 1.83 each on average; Cl6's p orbital along the axis of Vzz holds 1.86 electrons, and the two across it 1.77 each on average; Cl7's p orbital along the axis of Vzz holds 1.70 electrons, and the two across it 1.83 each on average. These counts move charge from anions to cations, so they compare only between sites with like neighbours, and to about 0.03 electron. In our tests an imbalance of under 0.2 electron followed the gradient poorly.", "Where the asymmetry is near 1, Vzz's sign and axis say little.", "The remaining notes are on the crystal's structure and ground state.", "The crystal's relaxation began in space group Cm with 11 atoms in the primitive cell, and didn't keep that symmetry.", "Started from a learned potential's guess instead, DFT relaxes the crystal into another form, with space group Cm and 33.33 Å³ per atom, which is 9 meV per atom lower, and which the energy above the hull doesn't count.", "The magnetic order is undecided, since the lowest states are too close to rank with confidence. The spins lie 7.2 Å or more apart and hardly couple, so they would be paramagnetic at all but the lowest temperatures.", "The gap depends on the order: in r²SCAN+U and on the same k-points, another state, with opposed spins and no net moment, has a gap that is 0.11 eV wider.", "The electrons with a U may settle in several states, and this is the lowest that a search found in this cell. An order of f orbitals can distort a crystal far more here than it really does."]}, "run_times": {"this_property": ["r²SCAN+U single point with electric field gradients (11 atoms, 150 k-points, spin-polarised): 71 s on 16 vCPUs (Intel Xeon).", "r²SCAN+U single point (11 atoms, 150 k-points, spin-polarised): 1.9 min on 16 vCPUs (Intel Xeon).", "Together these used 49 vCPU-minutes."]}}